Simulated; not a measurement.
{"formula": "CuPd2F6", "space_group": "P4_2/mnm", "property": "electronic permittivity and Born charges", "method": {"name": "HSE06 perturbation theory, with the ions held, on the structure from r²SCAN, in its magnetic order", "program": "dft", "known_error": "In our tests of HSE06 on 15 magnetic insulators, beside four in which it gave no value or didn't finish, the electronic permittivity was typically 6% from the measured one, and no crystal's mean error was much over 10%, except in two compounds of Eu, whose values were 20 and 51% too high, but no tested crystal had a moment on a 4d or 5d metal."}, "notes": ["The indices and the reflectance, at normal incidence, hold well below the gap and above the vibrations, and the polarisability is by Clausius and Mossotti's relation. A single permittivity is a mean over directions, and the single index and the reflectance follow from the mean electronic permittivity. The principal indices are listed lowest first, and the birefringence is their spread.", "Tensors have x along a and y in the plane of a and b, and a Born tensor is that of the atom at its site's listed position, with a row for each direction of the field. An element's sites are numbered in the structure's order.", "The remaining notes are on the crystal's structure and ground state.", "r²SCAN can choose the wrong magnetic order, or give one to a crystal that really has none."], "caution": "Some of these results are doubtful; see the notes after them.", "values": {"electronic_permittivity": 3.03, "refractive_index": 1.74, "principal_refractive_indices": [1.74, 1.74, 1.742], "birefringence": 0.002, "reflectance_below_the_gap": 0.073, "electronic_polarisability_Å3_per_formula_unit": 11.3, "electronic_permittivity_tensor": [[3.03, 0, 0], [0, 3.03, 0], [0, 0, 3.03]], "born_charges_e": [{"site": "Cu", "mean": 2.39, "tensor": [[2.38, 0.36, 0], [0.36, 2.38, 0], [0, 0, 2.4]]}, {"site": "Pd", "mean": 2.41, "tensor": [[2.34, 0.26, 0], [0.26, 2.34, 0], [0, 0, 2.55]]}, {"site": "F1", "mean": -1.22, "tensor": [[-1.17, -0.67, 0], [-0.67, -1.17, 0], [0, 0, -1.3]]}, {"site": "F2", "mean": -1.19, "tensor": [[-1.18, -0.63, 0.1], [-0.63, -1.18, 0.1], [0.07, 0.07, -1.22]]}]}, "structure": {"cell": {"a": 4.846, "c": 9.968}, "sites": [["Cu", "2a", 0, 0, 0], ["Pd", "4e", 0, 0, 0.3355], ["F", "4f", 0.2801, 0.2801, 0], ["F", "8j", 0.3096, 0.3096, 0.3368]], "relaxed_in": "r²SCAN", "starting_structure": "a calculated one from the Alexandria database"}, "ground_state": {"method": "r²SCAN", "program": "dft", "energy_above_hull_meV_per_atom": 24, "magnetic_order": "antiferromagnetic"}, "notes_on_the_results": {"notes": ["Where the gap without exact exchange is narrow or closed, as it is here, HSE06's electronic permittivity can be far off.", "The structure's stability wasn't tested in HSE06. In r²SCAN a vibration at Γ is imaginary, at 64i cm⁻¹.", "The remaining notes are on the crystal's structure and ground state.", "Without a U, the gap in r²SCAN of a compound with moments on an open d shell can be several times too narrow."]}, "run_times": {"this_property": ["HSE06 single point (18 atoms, 75 k-points, spin-polarised): 54 s on 16 vCPUs (AMD EPYC).", "HSE06 DFPT permittivity and Born charges with their ground state (18 atoms, 75 k-points, further k-points of its own for the field's response, spin-polarised): 8.1 min on 32 vCPUs (AMD EPYC).", "Together these used 4.6 vCPU-hours."]}}